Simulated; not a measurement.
{"formula": "Tl5SbS4Cl2", "space_group": "Amm2", "property": "refractive index and optical absorption", "method": {"name": "r²SCAN+rVV10 by independent particles, moved to HSE06's gap, without excitons, local fields, phonons or spin–orbit coupling", "program": "dft", "known_error": "In our tests on 54 crystals with direct gaps over 1.2 eV, it missed the refractive index measured below the gap by 3% on average, while Abbe numbers were about a quarter too high, and absorption near the edge was often only half the measured."}, "notes": ["Local fields, which are strong in a molecule or a molecular ion, would lower the index most along its bonds, and can halve the birefringence. If p, d or f levels of Tl and Sb form a band edge, spin–orbit coupling mixes them, which can brighten a weak or forbidden transition, though not one that parity forbids, and can shrink the spread between polarisations.", "The onsets share the error of HSE06's gap. In our tests on 150 semiconductors to which it gave 1 to 4 eV, HSE06 missed the measured gap by 0.3 eV on average, and was up to about 1 eV too narrow in ionic ones.", "In our tests on five halides of Tl or Pb, HSE06's gap with the coupling was 0.4 to 1.0 eV narrower than the measured one.", "Coordinates of k are in the reciprocal axes of the conventional cell.", "The remaining notes are on the crystal's structure and ground state.", "Without spin–orbit coupling, the gap in r²SCAN+rVV10 of a halide of Tl or Pb is typically about 10% too narrow."], "caution": "Some of these results are doubtful; see the notes after them.", "values": {"refractive_index_at_long_wavelengths": 2.52, "electronic_permittivity": 6.37, "refractive_index_at_589_nm": 2.92, "refractive_index_at_589_nm_by_polarisation": {"along a": 3.35, "along b": 2.75, "along c": 2.59}, "birefringence_at_long_wavelengths": 0.281, "birefringence_at_589_nm": 0.762, "abbe_number": null, "onset_of_direct_absorption_at_1_per_μm_eV": 2.26, "onset_above_band_gap_eV": 0.39, "onset_of_direct_absorption_at_10_per_μm_eV": 2.33, "direct_absorption_at_589_nm_per_μm": 0, "efficiency_of_an_ideal_solar_cell_0.5_μm_thick_by_direct_absorption_percent": 14.0}, "structure": {"cell": {"a": 9.85, "b": 9.74, "c": 7.547}, "sites": [["Tl", "2a", 0, 0, 0], ["Tl", "8f", 0.2532, 0.1851, 0.4156], ["Sb", "2b", 0.5, 0, 0.8638], ["S", "4c", 0.2996, 0, 0.0333], ["S", "4e", 0.5, 0.1999, 0.6927], ["Cl", "4d", 0, 0.1993, 0.6959]], "relaxed_in": "r²SCAN+rVV10", "starting_structure": "a calculated one from the Alexandria database"}, "ground_state": {"method": "r²SCAN+rVV10", "program": "dft", "energy_above_hull_meV_per_atom": 43, "magnetic_order": "none"}, "notes_on_the_results": {"notes": ["Every transition is moved up by 0.44 eV, which makes the least direct gap 2.21 eV, as in HSE06. The band gap in HSE06 is 1.87 eV, and without phonons nothing is absorbed between the two.", "The transition across r²SCAN+rVV10's least direct gap, at the zone-boundary point k = (0, 1, 0), is forbidden or nearly so: its Kane energy 2|p|²/m is under 0.01 eV. The first transition at that point whose mean Kane energy is 1 eV or more lies 0.55 eV higher.", "Some polarisation reaches 1 per μm at 2.24 eV, and at 2.75 eV all of them do, a spread of 0.51 eV. By axis, it is first reached at 2.24 eV along a, 2.49 eV along b and 2.75 eV along c.", "Up to 9 eV, the mean ε₂, smoothed by 0.1 eV, has peaks of 3.1 at 2.5 eV, 9.1 at 4.9 eV and 8.5 at 6.0 eV.", "The mean index rises by 0.0118 from 656 to 486 nm, for an Abbe number of 162.4, which doesn't count, since the crystal absorbs at or near those wavelengths.", "Sunlight (AM1.5G) offers 17.8 mA/cm² above the band gap of 1.87 eV, of which a film 500 nm thick on a mirror, with no reflection at its front, absorbs 9.8 by direct transitions. With only the radiative loss of a perfect absorber with that gap, a film's efficiency would be 14.0%. With so indirect a gap a real film also absorbs with a phonon's help, as silicon does, and could be far more efficient.", "Spin–orbit coupling, which is left out, narrows the least direct gap by 0.11 eV, and may move the onsets by as much. The absorption at 589 nm could then be much stronger.", "The remaining notes are on the crystal's structure and ground state.", "The crystal's relaxation moved far from the starting structure."]}, "run_times": {"this_property": ["HSE06 single point with band energies (12 atoms, 63 k-points, bands at 8 k-points): 70 s on 16 vCPUs (Intel Xeon).", "r²SCAN+rVV10 single point with independent-particle optics (12 atoms, 48 k-points, 24-point k-mesh for the optics, 123 bands, k·p interpolation between the k-points): 1.7 min on 4 vCPUs (Intel Xeon).", "r²SCAN+rVV10 single point with independent-particle optics (12 atoms, 48 k-points, 1 k-point for the optics, 23 empty bands): 62 s on 4 vCPUs (Intel Xeon).", "Together these used 30 vCPU-minutes."]}}